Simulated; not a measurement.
{"formula": "TaNb5Rh2", "space_group": "P-4m2", "property": "electric field gradients and quadrupole couplings", "method": {"name": "r²SCAN", "program": "dft", "known_error": "In our tests on 74 crystals, 83 quadrupole couplings of various elements lay typically 10% from the measured ones, and within 25% four times in five, though small ones can be far off."}, "notes": ["The gradients are for atoms at rest. Vzz is the tensor's principal value of largest size. A coupling is the size of eQVzz/h, for the isotope's tabulated quadrupole moment Q (Stone, IAEA, INDC(NDS)-0833, 2021). A site's number counts its element's sites in the structure's order.", "Spin–orbit coupling is left out, which can move the gradients at and beside Ta. In our tests it moved some heavy elements' by next to nothing, and Bi's in Bi₂Se₃ by over half."], "caution": "Some of these results are doubtful; see the notes after them.", "structure": {"cell": {"a": 5.136, "c": 5.168}, "sites": [["Ta", "1a", 0, 0, 0], ["Nb", "1d", 0, 0, 0.5], ["Nb", "4k", 0.2494, 0.5, 0.2495], ["Rh", "2g", 0, 0.5, 0.7521]], "relaxed_in": "r²SCAN", "starting_structure": "a calculated one from the Open Quantum Materials Database"}, "values": {"sites": {"Ta": {"Vzz_1e21_V_per_m2": 18.5, "asymmetry": 0.0, "isotope": "181Ta", "quadrupole_coupling_size_MHz": 1417, "highest_NQR_line_MHz": 304}, "Nb1": {"Vzz_1e21_V_per_m2": 8.21, "asymmetry": 0.0, "Vzz_axis": "along c (towards a neighbouring Ta)", "isotope": "93Nb", "quadrupole_coupling_size_MHz": 63.5, "highest_NQR_line_MHz": 10.6}, "Nb2": {"Vzz_1e21_V_per_m2": 10.1, "asymmetry": 0.13, "Vzz_axis": "at right angles to c (towards a neighbouring Nb)", "isotope": "93Nb", "quadrupole_coupling_size_MHz": 77.9, "highest_NQR_line_MHz": 13.0}, "Rh": {"Vzz_1e21_V_per_m2": -0.8, "asymmetry": 0.18}}}, "ground_state": {"method": "r²SCAN", "program": "dft", "energy_above_hull_meV_per_atom": 0, "magnetic_order": "none"}, "notes_on_the_results": {"notes": ["By Löwdin's projections, Nb1's d orbitals hold 4.31 electrons, and dxy + dx²−y² − (dxz + dyz)/2 − dz² is −0.44, with z along the axis of Vzz; Nb2's d orbitals hold 4.30 electrons, and dxy + dx²−y² − (dxz + dyz)/2 − dz² is −0.40, with z along the axis of Vzz. These counts move charge from anions to cations, so they compare only between sites with like neighbours, and to about 0.03 electron. A positive imbalance makes Vzz more positive, but uneven p orbitals, which aren't counted, often outweigh it.", "At Ta and Rh, a coarser mesh of k-points may change the gradient by up to a quarter, or by 0.04 × 10²¹ V/m² where it is small."]}, "run_times": {"this_property": ["r²SCAN single point with electric field gradients (8 atoms, 2,816 k-points): 22 s on 16 vCPUs (AMD EPYC).", "r²SCAN single point with electric field gradients (8 atoms, 1,296 k-points): 33 s on 4 vCPUs (AMD EPYC).", "r²SCAN single point (8 atoms, 640 k-points): 26 s on 4 vCPUs (AMD EPYC).", "Together these used 9.8 vCPU-minutes."]}}